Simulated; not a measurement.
{"formula": "V6CrAl", "space_group": "Amm2", "property": "magnetic ground state among collinear orders", "method": {"name": "r²SCAN", "program": "dft", "known_error": "On metals of V to Ni other than oxides and halides in our tests, it told rightly whether a magnet has a net moment or is an antiferromagnet in 82 of 96, made strong magnets' net moments 14% too large on average, and gave moments to 13 of 22 that have no magnetic order. Its competing phases and elements may have used any of our builds. Put on one zero, their energies agreed within 0.13 meV per atom in nine of ten, but about one magnetic run in fifty ended in another state."}, "notes": ["The moments are spins alone, and a site's is that within a sphere whose radius is about 0.4 of its atom's shortest bond.", "A label such as V1 counts that element's sites, in the structure's order.", "r²SCAN puts the magnetic metals Cr, Fe and Co too low in energy beside many of their compounds, so one that has been made can seem unstable, most of all where that element is among its competing phases.", "Plain r²SCAN's moments in the antiferromagnetic metals that we tested were about right where the measured ones are large, but 1 to 2 μB too high where those are about 2 μB or less. Plain r²SCAN also gives moments, small or large, to many metals that have no magnetic order."], "caution": "Some of these results are doubtful; see the notes after them.", "values": {"magnetic_order": "antiferromagnetic", "kind_of_order_is_decided_in_this_method": false, "net_moment_μB_per_formula_unit": 0.0, "site_moments_μB": {"V1": [0.46, -0.46], "V4": [0.49, -0.49], "Cr": [0.65, -0.65]}, "list_of_orders": [{"order": "the ground state's order (spins opposed in all of the Cr–V4 pairs at 2.54 Å)", "energy_meV_per_magnetic_atom": -0.6}, {"order": "parallel spins (0.2 μB on only 1/3 of the V and no moment on Cr)", "energy_meV_per_magnetic_atom": 0}, {"order": "no moments", "energy_meV_per_magnetic_atom": 0.2}]}, "structure": {"cell": {"a": 4.149, "b": 5.977, "c": 8.527}, "sites": [["V", "2a", 0, 0, 0], ["V", "2b", 0.5, 0, 0.2568], ["V", "4d", 0, 0.2293, 0.2584], ["V", "4e", 0.5, 0.2438, 0.5065], ["Cr", "2a", 0, 0, 0.516], ["Al", "2b", 0.5, 0, 0.7593]], "relaxed_in": "r²SCAN", "starting_structure": "a calculated one from the Alexandria database"}, "ground_state": {"method": "r²SCAN", "program": "dft", "energy_above_hull_meV_per_atom": 76}, "notes_on_the_results": {"notes": ["By their coarse meshes of k-points, the list's energies can be several meV off.", "Another structure of this formula, one from Alexandria in space group Pm-3, lies 13 meV per atom below the crystal.", "The magnetic order is undecided, since the lowest states are too close to rank with confidence. One of them has a net moment of 0.5 μB per formula unit, and the values are for another. Spins are opposed in all of the Cr–V4 pairs at 2.54 Å and in all of the V1–V4 pairs at 2.58 Å. The spins form alternating (101) layers, 1.9 Å apart. DFT often gives a metal weak moments that the real one lacks, so this one's may not be real.", "This is the lowest state found from 23 collinear starts. The list's distances and energies, per magnetic atom, are from rougher runs with fewer k-points, on the structure relaxed from parallel spins. With the two compared states relaxed and with the full k-points, this state lies 1.5 meV per magnetic atom below parallel spins. The atoms that count as magnetic here are half of the V and all of the Cr."]}}